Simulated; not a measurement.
{"formula": "MgIn3Ga", "space_group": "P-1", "property": "electric field gradients and quadrupole couplings", "method": {"name": "r²SCAN", "program": "dft", "known_error": "In our tests on 74 crystals, 83 quadrupole couplings of various elements lay typically 10% from the measured ones, and within 25% four times in five, though small ones can be far off."}, "notes": ["The gradients are for atoms at rest. Vzz is the tensor's principal value of largest size. A coupling is the size of eQVzz/h, for the isotope's tabulated quadrupole moment Q (Stone, IAEA, INDC(NDS)-0833, 2021). A site's number counts its element's sites in the structure's order.", "Spin–orbit coupling is left out, which can move the gradients at and beside In. In our tests it moved some heavy elements' by next to nothing, and Bi's in Bi₂Se₃ by over half.", "The remaining notes are on the crystal's structure and ground state.", "The crystal's structure is within 0.1 Å of space group C2/m."], "caution": "Some of these results are doubtful; see the notes after them.", "structure": {"cell": {"a": 4.257, "b": 6.1, "c": 9.246, "alpha": 89.47, "beta": 76.94, "gamma": 90.16}, "sites": [["Mg", "2i", 0.0986, -0.0047, 0.3006], ["In", "2i", 0.112, 0.508, 0.2764], ["In", "2i", 0.2852, 0.2356, 0.9275], ["In", "2i", 0.4939, 0.7483, 0.5132], ["Ga", "2i", 0.3231, 0.7598, 0.8546]], "relaxed_in": "r²SCAN", "starting_structure": "a calculated one from the Alexandria database"}, "values": {"sites": {"Mg": {"Vzz_1e21_V_per_m2": 0.49, "asymmetry": 0.87, "isotope": "25Mg", "quadrupole_coupling_size_MHz": 2.36, "highest_NQR_line_MHz": 0.638}, "In1": {"Vzz_1e21_V_per_m2": 8.19, "asymmetry": 0.85, "isotope": "115In", "quadrupole_coupling_size_MHz": 153, "highest_NQR_line_MHz": 23.9}, "In2": {"Vzz_1e21_V_per_m2": 3.67, "asymmetry": 0.36, "isotope": "115In", "quadrupole_coupling_size_MHz": 68.5, "highest_NQR_line_MHz": 11.3}, "In3": {"Vzz_1e21_V_per_m2": -2.73, "asymmetry": 0.24, "isotope": "115In", "quadrupole_coupling_size_MHz": 51.0, "highest_NQR_line_MHz": 8.46}, "Ga": {"Vzz_1e21_V_per_m2": -2.42, "asymmetry": 0.44, "Vzz_axis": "along a", "isotope": "69Ga", "quadrupole_coupling_size_MHz": 10.0, "highest_NQR_line_MHz": 5.16}}}, "ground_state": {"method": "r²SCAN", "program": "dft", "energy_above_hull_meV_per_atom": 59, "magnetic_order": "none"}, "notes_on_the_results": {"notes": ["By Löwdin's projections, Ga's p orbital along the axis of Vzz holds 0.82 electrons, and the two across it 0.74 each on average. These counts move charge from anions to cations, so they compare only between sites with like neighbours, and to about 0.03 electron. In our tests an imbalance of under 0.2 electron followed the gradient poorly.", "At Mg, In1, In2 and In3, a coarser mesh of k-points may change the gradient by up to a quarter, or by 0.04 × 10²¹ V/m² where it is small.", "Where the asymmetry is near 1, Vzz's sign and axis say little.", "The remaining notes are on the crystal's structure and ground state.", "The crystal's relaxation moved far from the starting structure."]}, "run_times": {"this_property": ["r²SCAN single point with electric field gradients, 2 runs (10 atoms): 39 s (864 k-points) and 71 s (1,792 k-points) on 16 vCPUs (AMD EPYC).", "r²SCAN single point (10 atoms, 420 k-points): 26 s on 16 vCPUs (AMD EPYC).", "Together these used 36 vCPU-minutes."]}}